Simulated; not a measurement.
{"formula": "Cu3V2O8", "space_group": "P-1", "property": "band gap", "method": {"name": "HSE06, without phonons or spin–orbit coupling", "program": "dft", "known_error": "In our tests on nine magnetic oxides of copper, HSE06's gap was always wider than the measured one, by 1.4 eV on average."}, "notes": ["Whether the gap is direct is judged in the zone of the magnetic cell, which is twice as large as the crystal's primitive cell and folds its bands.", "Excitations within a partly filled d shell can absorb light far below this gap.", "The remaining notes are on the crystal's structure and ground state.", "r²SCAN can choose the wrong magnetic order, or give one to a crystal that really has none."], "caution": "The crystal's structure or ground state is in some doubt; see the notes after the results.", "structure": {"cell": {"a": 5.078, "b": 5.416, "c": 6.501, "alpha": 69.47, "beta": 87.89, "gamma": 68.83}, "sites": [["Cu", "1a", 0, 0, 0], ["Cu", "2i", 0.2638, 0.1873, 0.3289], ["V", "2i", 0.3667, 0.3421, 0.7853], ["O", "2i", 0.1373, 0.6696, 0.6519], ["O", "2i", 0.2282, 0.1975, 0.0325], ["O", "2i", 0.3105, 0.6444, 0.167], ["O", "2i", 0.3796, 0.1396, 0.6221]], "relaxed_in": "r²SCAN", "starting_structure": "a measured one from the Crystallography Open Database"}, "values": {"band_gap_eV": 3.32, "gap_type": "direct", "least_direct_gap_eV": 3.32, "sizes_of_the_largest_moments_within_atomic_spheres_μB": {"Cu": 0.76}}, "measured": ["The measured optical gap is 1.8 eV, for indirect transitions, at an unstated temperature, from a Tauc plot, on a film, taken here to be of the form with space group P-1 (Jiang et al., Chemistry of Materials, 2017).", "A measured optical gap includes the effect of vibrations, which usually narrow it, by as much as 1 eV in the widest gaps. The exciton's binding lowers it too, and only some calculations include that. It can lie above a calculated one where the gap is indirect or forbidden, or where it is read from a Tauc plot, which depends on the kind of transition that is assumed.", "Measured: band gap 2.18 eV (powder, diffuse reflectance)."], "ground_state": {"method": "r²SCAN", "program": "dft", "energy_above_hull_meV_per_atom": 7, "band_gap_eV": 1.13, "magnetic_order": "antiferromagnetic"}, "notes_on_the_results": {"notes": ["The remaining notes are on the crystal's structure and ground state.", "Another structure of this formula, a measured one (COD 9015127) in space group P2_1/c, lies 5 meV per atom below the crystal."]}, "run_times": {"this_property": ["HSE06 single point with band energies (26 atoms, 24 k-points, bands at 4 k-points, spin-polarised): 7.9 min on 16 vCPUs (Intel Xeon)."]}}